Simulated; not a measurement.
{"formula": "Cs2AgVS4", "space_group": "Fddd", "property": "relaxed structure and ground state", "method": {"name": "r²SCAN", "program": "dft", "in_general": "The crystal is relaxed with density functional theory in a plane-wave PAW code, using r²SCAN, a meta-GGA functional, with spin. DFT starts from a learned potential's guess (PET-MAD or PET-OMat) where that lies near the starting structure, and from the starting structure too where the guess goes far. A few collinear magnetic orders are tried wherever a moment survives, and the relaxation keeps the starting symmetry unless such an order lowers it. All this is at 0 K, for perfectly ordered crystals, without zero-point energy, spin–orbit coupling, a Hubbard U or long-range dispersion forces."}, "structure": {"origin_choice": 2, "cell": {"a": 5.847, "b": 14.142, "c": 24.488}, "sites": [["Cs", "16g", 0.125, 0.125, 0.4459], ["Ag", "8a", 0.125, 0.125, 0.125], ["V", "8b", 0.125, 0.125, 0.625], ["S", "32h", 0.0786, 0.2836, 0.9272]], "relaxed_in": "r²SCAN", "starting_structure": "a measured one from the Crystallography Open Database", "before_relaxation": {"space_group": "Fddd", "origin_choice": 2, "cell": {"a": 5.846, "b": 13.943, "c": 24.241}, "sites": [["Cs", "16g", 0.125, 0.125, 0.446], ["Ag", "8a", 0.125, 0.125, 0.125], ["V", "8b", 0.125, 0.125, 0.625], ["S", "32h", 0.0788, 0.2821, 0.9278]]}}, "values": {"volume_Å3_per_atom": 31.64, "density_g_per_cm3": 3.63, "formation_energy_eV_per_atom": -1.169, "cohesive_energy_eV_per_atom": 3.76, "band_gap_eV": 1.61, "least_direct_gap_eV": 1.79, "magnetic_order": "none"}, "measured": ["Measured at an unlisted temperature: a = 5.846 Å, b = 13.943 Å and c = 24.241 Å (Tillinski et al., Zeitschrift für anorganische und allgemeine Chemie, 1998; COD 1509287). The relaxed volume is 2.5% larger. In the measured cell, the relaxed fractional coordinates put every atom within 0.03 Å of its measured place."], "notes_on_the_results": {"notes": ["Relaxed Cs₂AgVS₄: space group Fddd, 16 atoms in the primitive cell, 31.64 Å³ per atom, 3.63 g/cm³", "Neighbours: Cs has 8 S at 3.50 to 3.93 Å. Ag has 4 S at 2.51 Å and 2 V at 2.92 Å [AgS₄ tetrahedron, angles 93 to 119°]. V has 4 S at 2.17 Å and 2 Ag at 2.92 Å [VS₄ tetrahedron, angles 107 to 114°]. S has 1 V at 2.17 Å, 1 Ag at 2.51 Å (V–S–Ag 77°) and 4 Cs at 3.50 to 3.93 Å.", "Formation energy: −1.169 eV per atom, from bcc Cs (space group Im-3m), fcc Ag (space group Fm-3m), bcc V (space group Im-3m) and orthorhombic S₈ (space group Fddd).", "Magnetism: no moments survive from a start with parallel spins.", "Band gap (r²SCAN): 1.61 eV, indirect, from a point near k = (0.51, 0, 0.05) to Γ. The least direct gap is 1.79 eV, at a point near k = (0.5, 0, 0.05). Here k is in the reciprocal axes of the conventional cell."]}, "run_times": {"this_calculation": ["r²SCAN single point, 2 runs (16 atoms): 16 s (20 k-points, spin-polarised) and 26 s (80 k-points) on 4 vCPUs (AMD EPYC).", "r²SCAN relaxation (16 atoms, 20 k-points, 5 steps): 16 s on 4 vCPUs (AMD EPYC).", "r²SCAN single point with band energies, 3 runs (16 atoms, 20 k-points): from 8 s (bands at 46 k-points) to 10 s (bands at 29 k-points) on 16 vCPUs, summing to 27 s.", "Together these used 11 vCPU-minutes."]}}